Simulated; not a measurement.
{"formula": "YScNi2Bi2", "space_group": "Pm", "property": "electric field gradients and quadrupole couplings", "method": {"name": "r²SCAN", "program": "our DFT code", "known_error": "In our tests on 74 crystals, 83 quadrupole couplings of various elements lay typically 10% from the measured ones, and within 25% four times in five, though small ones can be far off."}, "notes": ["The gradients are for atoms at rest. Vzz is the tensor's principal value of largest size. A coupling is the size of eQVzz/h, for the isotope's tabulated quadrupole moment Q (Stone, IAEA, INDC(NDS)-0833, 2021, and for Bi arXiv:2503.19488). A site's number counts its element's sites in the structure's order. The gradients are calculated with harder PAW data than usual, which can change the gradients at elements other than Bi by about a tenth.", "Spin–orbit coupling is left out, which can move the gradients at and beside Bi. In our tests it moved some heavy elements' by next to nothing, and Bi's in Bi₂Se₃ by over half.", "The remaining notes are on the crystal's structure and ground state.", "The ground state's band edges weren't searched for again with spin–orbit coupling, so its gap with that may be too wide. The ground state's two gaps alone don't show whether spin–orbit coupling has inverted the bands.", "Without spin–orbit coupling, the gap in r²SCAN of a compound of Pb, Bi or Po can be far wider than the real one, as it is in PbTe and Bi₂Te₃."], "caution": "Some of these results are doubtful; see the notes after them.", "values": {"sites": {"Y1": {"Vzz_1e21_V_per_m2": -0.38, "asymmetry": 0.0}, "Y2": {"Vzz_1e21_V_per_m2": -1.03, "asymmetry": 0.13}, "Y3": {"Vzz_1e21_V_per_m2": -0.22, "asymmetry": 0.39}, "Y4": {"Vzz_1e21_V_per_m2": 0.38, "asymmetry": 0.25}, "Sc1": {"Vzz_1e21_V_per_m2": -0.167, "asymmetry": 0.47, "isotope": "45Sc", "quadrupole_coupling_size_MHz": 0.887, "highest_NQR_line_MHz": 0.186}, "Sc2": {"Vzz_1e21_V_per_m2": -0.06, "asymmetry": 0.41, "isotope": "45Sc", "quadrupole_coupling_size_MHz": 0.321, "highest_NQR_line_MHz": 0.068}, "Sc3": {"Vzz_1e21_V_per_m2": 0.42, "asymmetry": 0.02, "isotope": "45Sc", "quadrupole_coupling_size_MHz": 2.23, "highest_NQR_line_MHz": 0.477}, "Sc4": {"Vzz_1e21_V_per_m2": -0.27, "asymmetry": 0.36, "isotope": "45Sc", "quadrupole_coupling_size_MHz": 1.42, "highest_NQR_line_MHz": 0.301}, "Ni1": {"Vzz_1e21_V_per_m2": -0.22, "asymmetry": 0.34, "isotope": "61Ni", "quadrupole_coupling_size_MHz": 0.85, "highest_NQR_line_MHz": 0.433}, "Ni2": {"Vzz_1e21_V_per_m2": -1.22, "asymmetry": 0.1, "isotope": "61Ni", "quadrupole_coupling_size_MHz": 4.79, "highest_NQR_line_MHz": 2.4}, "Ni3": {"Vzz_1e21_V_per_m2": -1.52, "asymmetry": 0.78, "isotope": "61Ni", "quadrupole_coupling_size_MHz": 5.97, "highest_NQR_line_MHz": 3.27}, "Ni4": {"Vzz_1e21_V_per_m2": -1.21, "asymmetry": 0.28, "isotope": "61Ni", "quadrupole_coupling_size_MHz": 4.74, "highest_NQR_line_MHz": 2.4}, "Ni5": {"Vzz_1e21_V_per_m2": 1.63, "asymmetry": 0.94, "isotope": "61Ni", "quadrupole_coupling_size_MHz": 6.39, "highest_NQR_line_MHz": 3.64}, "Ni6": {"Vzz_1e21_V_per_m2": 1.72, "asymmetry": 0.02, "isotope": "61Ni", "quadrupole_coupling_size_MHz": 6.74, "highest_NQR_line_MHz": 3.37}, "Ni7": {"Vzz_1e21_V_per_m2": -1.73, "asymmetry": 0.88, "isotope": "61Ni", "quadrupole_coupling_size_MHz": 6.76, "highest_NQR_line_MHz": 3.79}, "Ni8": {"Vzz_1e21_V_per_m2": -1.09, "asymmetry": 0.03, "isotope": "61Ni", "quadrupole_coupling_size_MHz": 4.26, "highest_NQR_line_MHz": 2.13}, "Bi1": {"Vzz_1e21_V_per_m2": -12.9, "asymmetry": 0.44, "Vzz_axis": "at 56° to its shortest bond (to Ni)", "isotope": "209Bi", "quadrupole_coupling_size_MHz": 132, "highest_NQR_line_MHz": 21.6}, "Bi2": {"Vzz_1e21_V_per_m2": -8.44, "asymmetry": 0.23, "Vzz_axis": "at 28° to its shortest bond (to Ni)", "isotope": "209Bi", "quadrupole_coupling_size_MHz": 86.1, "highest_NQR_line_MHz": 14.3}, "Bi3": {"Vzz_1e21_V_per_m2": -7.76, "asymmetry": 0.91, "Vzz_axis": "at 55° to its shortest bond (to Ni)", "isotope": "209Bi", "quadrupole_coupling_size_MHz": 79.2, "highest_NQR_line_MHz": 12.3}, "Bi4": {"Vzz_1e21_V_per_m2": 6.77, "asymmetry": 0.37, "Vzz_axis": "towards a neighbouring Ni", "isotope": "209Bi", "quadrupole_coupling_size_MHz": 69.0, "highest_NQR_line_MHz": 11.4}, "Bi5": {"Vzz_1e21_V_per_m2": 7.55, "asymmetry": 0.39, "Vzz_axis": "at 55° to its shortest bond (to Ni)", "isotope": "209Bi", "quadrupole_coupling_size_MHz": 77.1, "highest_NQR_line_MHz": 12.7}, "Bi6": {"Vzz_1e21_V_per_m2": 6.93, "asymmetry": 0.97, "isotope": "209Bi", "quadrupole_coupling_size_MHz": 70.7, "highest_NQR_line_MHz": 10.8}, "Bi7": {"Vzz_1e21_V_per_m2": 13.9, "asymmetry": 0.05, "Vzz_axis": "at 54° to its shortest bond (to Ni)", "isotope": "209Bi", "quadrupole_coupling_size_MHz": 142, "highest_NQR_line_MHz": 23.6}, "Bi8": {"Vzz_1e21_V_per_m2": 8.02, "asymmetry": 0.13, "Vzz_axis": "towards a neighbouring Ni", "isotope": "209Bi", "quadrupole_coupling_size_MHz": 81.9, "highest_NQR_line_MHz": 13.6}}}, "structure": {"cell": {"a": 8.964, "b": 4.477, "c": 13.432, "beta": 109.42}, "sites": [["Y", "1a", 0, 0, 0], ["Y", "1a", 0.2501, 0, 0.5003], ["Y", "1a", 0.5013, 0, 0.0019], ["Y", "1b", 0.1252, 0.5, 0.7498], ["Sc", "1a", 0.7477, 0, 0.4982], ["Sc", "1b", 0.3762, 0.5, 0.2517], ["Sc", "1b", 0.6244, 0.5, 0.7483], ["Sc", "1b", 0.8742, 0.5, 0.2504], ["Ni", "1a", 0.1876, 0, 0.8754], ["Ni", "1a", 0.4411, 0, 0.3727], ["Ni", "1a", 0.6862, 0, 0.8698], ["Ni", "1a", 0.9307, 0, 0.3728], ["Ni", "1b", 0.0651, 0.5, 0.1322], ["Ni", "1b", 0.3219, 0.5, 0.6273], ["Ni", "1b", 0.5672, 0.5, 0.1327], ["Ni", "1b", 0.805, 0.5, 0.6206], ["Bi", "1a", 0.1252, 0, 0.2517], ["Bi", "1a", 0.3813, 0, 0.7504], ["Bi", "1a", 0.6266, 0, 0.2532], ["Bi", "1a", 0.8667, 0, 0.7448], ["Bi", "1b", 0.2527, 0.5, 0.0053], ["Bi", "1b", 0.5041, 0.5, 0.4978], ["Bi", "1b", 0.7505, 0.5, 0.0001], ["Bi", "1b", 0.9916, 0.5, 0.4966]], "relaxed_in": "r²SCAN", "starting_structure": "a calculated one from the Open Quantum Materials Database"}, "ground_state": {"method": "r²SCAN", "program": "our DFT code", "energy_above_hull_meV_per_atom": 11, "magnetic_order": "none"}, "notes_on_the_results": {"notes": ["By Löwdin's projections, Bi1's p orbital along the axis of Vzz holds 1.30 electrons, and the two across it 1.30 each on average; Bi2's p orbital along the axis of Vzz holds 1.29 electrons, and the two across it 1.28 each on average; Bi7's p orbital along the axis of Vzz holds 1.29 electrons, and the two across it 1.29 each on average. These counts move charge from anions to cations, so they compare only between sites with like neighbours, and to about 0.03 electron. In our tests an imbalance of under 0.2 electron followed the gradient poorly.", "The gradient at Ni1, Ni2, Ni3, Ni4, Ni5, Ni6, Ni7 and Ni8 is less sure than the known error says. In our repeats of gradients over 0.3 × 10²¹ V/m² that passed our other checks, our DFT code's and VASP's sizes differed by over a quarter at 17 of 48 sites of Ni and 12 of 44 of Ir, against 4% of all others.", "Where the asymmetry is near 1, Vzz's sign and axis say little."]}, "run_times": {"this_property": ["Our DFT code, r²SCAN single point with electric field gradients (24 atoms, 72 k-points, 800 eV cutoff): 2.8 min on 16 vCPUs (Intel Xeon).", "Our DFT code, r²SCAN single point (24 atoms, 72 k-points): 79 s on 16 vCPUs (Intel Xeon).", "Together these used 66 vCPU-minutes."]}}